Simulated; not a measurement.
{"formula": "RbNaPu2Cl8", "space_group": "P2/m", "property": "magnetic ground state among collinear orders", "method": {"name": "r²SCAN+rVV10", "program": "dft", "known_error": "On compounds of Ce, Yb and the actinides in our tests, it told rightly whether a magnet has a net moment or is an antiferromagnet in 29 of 41, and gave moments to 30 of 43 that have no magnetic order."}, "notes": ["The moments are spins alone, and a site's is that within a sphere whose radius is about 0.4 of its atom's shortest bond.", "The values with spin–orbit coupling rest on a further run, with no atom moved and the spins started along c. All the others leave it out. A small change in an actinide's spin doesn't show that the coupling matters little.", "A partly filled 5f shell has several states in r²SCAN, and a calculation can end in one that is up to 0.1 eV per atom above the lowest, with another gap and another ranking of the magnetic orders.", "The moments on plutonium are the spins alone, without the orbital moment, which opposes the spin and is usually as large or larger. The real moments on plutonium, and their order, may be quite different, or they may vanish. With five 5f electrons plutonium's real moment is about 1 μB at most, and with six it is zero, so a larger spin here doesn't mean a larger real moment.", "r²SCAN puts the filled 5f levels of plutonium too high and the empty ones too low, so the real gap may be much wider than r²SCAN's, as it was by 1.5 to 2 eV in our tests of three dioxides.", "With spin–orbit coupling a gap in r²SCAN+rVV10 is usually too narrow, so it needn't be nearer the real one than the gap without."], "caution": "Some of these results are doubtful; see the notes after them.", "structure": {"cell": {"a": 6.735, "b": 8.694, "c": 6.301, "beta": 94.29}, "sites": [["Rb", "1a", 0, 0, 0], ["Na", "1b", 0, 0.5, 0], ["Pu", "2l", 0.5, 0.2571, 0.5], ["Cl", "2m", 0.2767, 0, 0.6049], ["Cl", "2n", 0.274, 0.5, 0.636], ["Cl", "4o", 0.2699, 0.2782, 0.14]], "relaxed_in": "r²SCAN+rVV10", "starting_structure": "a calculated one from the Alexandria database"}, "values": {"magnetic_order": "antiferromagnetic", "kind_of_order_is_decided_in_this_method": true, "net_moment_μB_per_formula_unit": 0.0, "site_moments_μB": {"Pu": [4.68, -4.68]}, "with_spin_orbit": {"sizes_of_spin_moments_μB": {"Pu": 4.51}}, "without_it_on_the_same_k_points": {"sizes_of_spin_moments_μB": {"Pu": 4.68}}, "list_of_orders": [{"order": "the ground state's order (spins opposed in all of the Pu–Pu pairs at 4.22 Å, all at 4.47 Å, none at 6.30 Å and none at 6.74 Å)", "energy_meV_per_magnetic_atom": -0.8}, {"order": "spins opposed in all of the Pu–Pu pairs at 4.22 Å, all at 4.47 Å, none at 6.30 Å and all at 6.74 Å", "energy_meV_per_magnetic_atom": -0.8}, {"order": "spins opposed in all of the Pu–Pu pairs at 4.22 Å, all at 4.47 Å, all at 6.30 Å and none at 6.74 Å", "energy_meV_per_magnetic_atom": -0.7}, {"order": "spins opposed in all of the Pu–Pu pairs at 4.22 Å, all at 4.47 Å, all at 6.30 Å and all at 6.74 Å", "energy_meV_per_magnetic_atom": -0.5}, {"order": "parallel spins", "energy_meV_per_magnetic_atom": 0}]}, "ground_state": {"method": "r²SCAN+rVV10", "program": "dft", "energy_above_hull_meV_per_atom": 92}, "notes_on_the_results": {"notes": ["By their coarse meshes of k-points, the list's energies can be several meV off.", "The lowest orders that were compared lie within 1 meV per magnetic atom of each other, so in this method the crystal would order only below about 10 K, if at all, unless other pairs of spins couple more strongly.", "Spins are opposed in all of the Pu–Pu pairs at 4.22 Å and in all at 4.47 Å. The spins form alternating (010) layers, 4.2 to 4.5 Å apart.", "This is the lowest state found from 21 collinear starts. The list's distances and energies, per Pu, are from rougher runs with fewer k-points, on the structure relaxed from parallel spins. With the full k-points, and relaxed only where that promised a gain, this state lies 0.7 meV per Pu below parallel spins. Relaxing this order promised next to no gain, so its structure is the one to which the parallel start relaxed. The list leaves out further states, from −0.5 up."]}}